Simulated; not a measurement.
{"formula": "SnS", "space_group": "Pnma", "property": "relaxed structure and ground state", "method": {"name": "SCAN", "program": "VASP 6.6.1", "in_general": "The crystal is relaxed with density functional theory in VASP, a plane-wave PAW code, using SCAN, a meta-GGA functional, with spin. DFT starts from a learned potential's guess (PET-MAD or PET-OMat) where that lies near the starting structure, and from the starting structure too where the guess goes far. A few collinear magnetic orders are tried wherever a moment survives, and the relaxation keeps the starting symmetry unless such an order lowers it. All this is at 0 K, for perfectly ordered crystals, without zero-point energy, spin–orbit coupling, a Hubbard U or long-range dispersion forces. VASP gives the energies, forces and stresses, and our own optimiser moves the atoms and the cell, with the stress corrected for the finite cutoff."}, "structure": {"cell": {"a": 11.227, "b": 3.941, "c": 4.549}, "sites": [["Sn", "4c", 0.1189, 0.25, 0.1337], ["S", "4c", 0.3488, 0.25, 0.0112]], "relaxed_in": "SCAN", "starting_structure": "a measured one from the Crystallography Open Database", "before_relaxation": {"space_group": "Pnma", "cell": {"a": 11.2, "b": 3.987, "c": 4.334}, "sites": [["Sn", "4c", 0.1194, 0.25, 0.1198], ["S", "4c", 0.3508, 0.25, 0.0207]]}}, "values": {"volume_Å3_per_atom": 25.16, "density_g_per_cm3": 4.98, "formation_energy_eV_per_atom": -0.472, "band_gap_eV": 1.07, "least_direct_gap_eV": 1.39, "magnetic_order": "none"}, "measured": ["Measured at an unlisted temperature: a = 11.200 Å, b = 3.987 Å and c = 4.334 Å (Zeitschrift für Kristallographie 148, 295, 1978; COD 8104281). The relaxed volume is 4.0% larger. In the measured cell, the relaxed fractional coordinates put every atom within 0.07 Å of its measured place."], "notes_on_the_results": {"notes": ["Relaxed SnS: space group Pnma, 8 atoms in the primitive cell, 25.16 Å³ per atom, 4.98 g/cm³", "Neighbours: Sn has 3 S at 2.64 Å [SnS₃ trigonal pyramid]. S has 3 Sn at 2.64 Å. The shortest Sn–Sn distance is 3.53 Å.", "The strongest bonds, judged by their lengths, form layers, and the shortest contact between those is Sn–S at 3.44 Å.", "Formation energy: −0.472 eV per atom, from grey Sn (space group Fd-3m) and orthorhombic S₈ (space group Fddd).", "Magnetism: no moments survive from a start with parallel spins.", "Band gap (SCAN): 1.07 eV, indirect, from a point near k = (0.06, 0.02, 0.47) to a point near k = (0, 0.33, 0). The least direct gap is 1.39 eV, at a point near k = (0, 0.32, 0). Here k is in the reciprocal axes of the conventional cell."]}, "run_times": {"this_calculation": ["VASP, SCAN single point (8 atoms, 24 k-points, spin-polarised, light settings): 2.4 min on 4 vCPUs (AMD EPYC).", "The learned potential PET-OMat, finite-difference Hessian to precondition DFT's relaxation, 2 runs (8 atoms): 9 to 10 s each on 4 vCPUs.", "VASP, SCAN relaxation (8 atoms, 24 k-points, 8 steps): 13 min on 4 vCPUs (AMD EPYC).", "VASP, SCAN relaxation (8 atoms, 100 k-points, 6 steps): 7.7 min on 16 vCPUs (Intel Xeon).", "VASP, SCAN single point with band energies (8 atoms, 50 k-points, bands at 142 k-points): 14 min on 4 vCPUs (AMD EPYC).", "Together these used 4.0 vCPU-hours."]}}